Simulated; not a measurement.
{"formula": "SnO2", "space_group": "Pbcn", "property": "quasiparticle band gap", "method": {"name": "G₀W₀ from r²SCAN, without phonons or spin–orbit coupling, but for the values that name the coupling", "program": "dft", "known_error": "In our tests on 25 oxides such as SnO₂, CaO and LaAlO₃, G₀W₀ from r²SCAN missed 12 measured band gaps by 0.4 eV on average, either way, and lay 0.3 above 13 edges of absorption."}, "notes": ["For the gap with spin–orbit coupling, each band edge is moved as the coupling moves it in r²SCAN.", "Excitons absorb light below this gap: by some tens of meV in a covalent semiconductor, by up to several tenths of an eV in an oxide, and by 1 to 4 eV where molecular ions or separate groups, such as NO₂⁻ or VO₄³⁻, hold them.", "The DFT code gives the quasiparticle levels, and our own scripts extrapolate them in plane waves and k-points and interpolate them onto a denser mesh of k-points.", "Coordinates of k are in the reciprocal axes of the conventional cell."], "caution": "Some of these results are doubtful; see the notes after them.", "structure": {"cell": {"a": 4.731, "b": 5.745, "c": 5.239}, "sites": [["Sn", "4c", 0, 0.1651, 0.25], ["O", "8d", 0.2298, 0.1077, 0.5789]], "relaxed_in": "r²SCAN", "starting_structure": "a calculated one from the Open Quantum Materials Database"}, "values": {"band_gap_eV": 3.6, "gap_type": "direct, or nearly so", "valence_top_at": "Γ", "conduction_bottom_at": "Γ", "least_direct_gap_eV": 3.6, "numerical_error_eV": 0.07, "quasiparticle_weight_at_valence_top": 0.77, "quasiparticle_weight_at_conduction_bottom": 0.84, "gap_between_the_same_states_in_r²SCAN_eV": 2.08, "gap_between_the_same_states_with_bare_exchange_eV": 11.6, "band_gap_with_spin_orbit_eV": 3.6, "least_direct_gap_with_spin_orbit_eV": 3.6}, "measured": ["Measured on SnO2 (Pbcn): band gap 3.74 eV (film, optical transmission)."], "ground_state": {"method": "r²SCAN", "program": "dft", "energy_above_hull_meV_per_atom": 17, "band_gap_eV": 2.07, "band_gap_with_spin_orbit_eV": 2.07, "magnetic_order": "none"}, "notes_on_the_results": {"notes": ["Other k-points, in another valley or along a flat band, lie so near an edge in energy that whether the gap is direct is too close to tell. Taken at face value, the valence band is about as high at a point near k = (0.39, 0, 0) as at Γ.", "In r²SCAN the valence-band top is at a point near k = (0.39, 0, 0), where G₀W₀'s band is too near its own top to tell which is higher.", "On 32 k-points, with the screening and the empty bands cut off at 100 eV, G₀W₀'s gap is an unconverged 3.20 eV. Extrapolating the mesh, from 16 and 32 points, changes that by +0.03 eV. Extrapolating the basis, by runs with harder PAW files and cutoffs of up to 260 eV on a coarser mesh, and by a remainder that is fitted to higher cutoffs in small cells, changes it by +0.37 eV. The numerical error is about ±0.07 eV, mostly from the basis.", "Spin–orbit coupling changes r²SCAN's gap by under 0.02 eV.", "The remaining notes are on the crystal's structure and ground state.", "The crystal lies 17 meV per atom above another structure of this formula, one from the Materials Project in space group P4_2/mnm."]}, "run_times": {"this_property": ["G₀W₀@r²SCAN quasiparticle energies with their ground state, 6 runs (12 atoms): from 9 s (4 k-points, 375 bands, 100 eV screening cutoff) to 54 s (4 k-points, 1,423 bands, 260 eV screening cutoff) on 4 vCPUs (Intel Xeon), summing to 2.5 min.", "r²SCAN single point with band energies, 2 runs (12 atoms, 72 k-points): 4 s (bands at 6 k-points) and 5 s (bands at 2 k-points) on 4 vCPUs (AMD EPYC).", "r²SCAN+SOC single point with band energies (12 atoms, 72 k-points, with a search for the band edges over many further k-points): 9 s on 16 vCPUs (AMD EPYC).", "Together these used 13 vCPU-minutes."]}}